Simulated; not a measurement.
{"formula": "MgBe2S3", "space_group": "Cc", "property": "self-trapping of a carrier as a small polaron", "of": {"carrier": "electron"}, "method": {"name": "r²SCAN supercell at one k-point, searched from several distortions in PBEsol, with the carrier's self-interaction avoided by taking its energy from an orbital of the distorted, neutral cell and its forces from a run with a twentieth of it", "program": "VASP 6.6.1, with our DFT code for the permittivities", "known_error": "In 34 cases in oxides and halides, of which only three were free holes, it agreed with measurement on whether a carrier traps itself."}, "notes": ["A starting distortion around a single atom was calculated for Be and Mg, and for no other element.", "Only a few of the crystal's bonds and sites were distorted, so a trap elsewhere isn't ruled out.", "The remaining notes are on the crystal's structure and ground state.", "The gap in r²SCAN is typically 20 to 30% too narrow, by our tests."], "values": {"trapping_energy_eV": 0.0}, "structure": {"cell": {"a": 6.264, "b": 10.977, "c": 6.203, "beta": 108.31}, "sites": [["Mg", "4a", 0, 0.0883, 0], ["Be", "4a", 0.0028, 0.4168, 0.994], ["Be", "4a", 0.4956, 0.243, 0.9931], ["S", "4a", 0.3538, 0.3978, 0.0944], ["S", "4a", 0.3583, 0.2302, 0.627], ["S", "4a", 0.4072, 0.0803, 0.1303]], "relaxed_in": "r²SCAN", "starting_structure": "a calculated one from the Alexandria database"}, "ground_state": {"method": "r²SCAN", "program": "our DFT code", "energy_above_hull_meV_per_atom": 66, "magnetic_order": "none"}, "notes_on_the_results": {"notes": ["The supercell has 48 atoms, and its images lie 9.5 Å apart. In that cell, at one mean-value k-point, away from Γ, VASP relaxed four starting distortions with PBEsol, in which none bound the electron, and then the likeliest of them with r²SCAN. In r²SCAN, at that k-point, the undistorted cell's lowest empty orbital is 48% on Be, 34% on S and 18% on Mg, counting only what lies within spheres about the atoms, which would miss much of it if it is s-like.", "No self-trapped electron was found. From the likeliest starting structure it spread too far to count as localised in both functionals, even when the forces that it exerts on the atoms were artificially increased. So the trapping energy is given as 0. A large polaron, wider than the cell, isn't ruled out."]}, "run_times": {"this_property": ["Our DFT code, r²SCAN single point (12 atoms, 60 k-points): 6 s on 4 vCPUs (AMD EPYC).", "Our DFT code, r²SCAN DFPT Γ-point phonons, permittivity and Born charges with their ground state (12 atoms, 60 k-points, further k-points of its own for the field's response): 31 s on 16 vCPUs (Intel Xeon)."]}}